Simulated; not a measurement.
{"formula": "Ta2Te3", "space_group": "P2_1/m", "property": "one free layer's structure and bands, and the energy to peel it off the crystal", "method": {"name": "r²SCAN+rVV10", "program": "dft", "known_error": "In our tests its exfoliation energies lay within the wide scatter of measurements for three crystals and 35% under the one measurement for a fourth, and of gapless layers only graphene has been compared, whose work function it put 0.3 eV too low."}, "notes": ["The layer's values leave out spin–orbit coupling.", "The shortest contact between the crystal's layers is Te–Te.", "The layer was relaxed with about 14 Å of vacuum between its images, keeping its symmetry, and wasn't tested for distortions or unstable vibrations. Its cell is converged to about 0.3% by its stress, with any steps made between relaxations in fixed cells.", "The space group and the ground state are the bulk crystal's, as are the sizes of the errors in the later notes, though their warnings about the method hold for the layer too."], "caution": "Some of these results are doubtful; see the notes after them.", "structure": {"free_layer": {"layer_group_in_its_standard_setting": "p2_1/m11", "cell": {"a": 3.557, "b": 10.266, "gamma": 90.0}, "columns": ["element", "x", "y", "height_Å"], "atoms": [["Ta", 0.25, 0.9387, -0.9], ["Ta", 0.75, 0.3801, -0.021], ["Ta", 0.25, 0.6199, 0.021], ["Ta", 0.75, 0.0613, 0.9], ["Te", 0.25, 0.4429, -2.05], ["Te", 0.75, 0.7487, -1.864], ["Te", 0.75, 0.1331, -1.757], ["Te", 0.25, 0.8669, 1.757], ["Te", 0.25, 0.2513, 1.864], ["Te", 0.75, 0.5571, 2.05]], "relaxed_in": "r²SCAN+rVV10"}, "bulk_crystal": {"cell": {"a": 7.658, "b": 3.578, "c": 10.268, "beta": 111.04}, "sites": [["Ta", "2e", -0.0002, 0.25, 0.3777], ["Ta", "2e", 0.8699, 0.25, 0.0243], ["Te", "2e", 0.2401, 0.25, 0.199], ["Te", "2e", 0.2658, 0.25, 0.8212], ["Te", "2e", 0.7199, 0.25, 0.4851]], "relaxed_in": "r²SCAN+rVV10", "starting_structure": "a calculated one from the Alexandria database"}}, "values": {"exfoliation_energy_meV_per_Å2": 23.3, "exfoliation_energy_meV_per_atom": 85, "layer_band_gap_eV": 0.0, "layer_states_at_fermi_level_per_eV_per_atom": 0.25, "layer_band_overlap_eV": 0.14, "layer_work_function_eV": 4.53, "layer_magnetic_order": "none", "layer_thickness_between_outermost_nuclei_Å": 4.1, "layer_strain_when_freed_percent": {"least": -0.6, "greatest": 0.0}, "layer_spacing_in_the_crystal_Å": 7.15, "shortest_contact_between_layers_Å": 3.79}, "ground_state": {"method": "r²SCAN+rVV10", "program": "dft", "energy_above_hull_meV_per_atom": 60, "magnetic_order": "none"}, "notes_on_the_results": {"notes": ["The layer's bands overlap only slightly, and the method makes gaps too narrow, so the real layer may have one.", "The remaining notes are on the crystal's structure and ground state.", "The crystal lies 60 meV per atom above another structure of this formula, a measured one (COD 1539830) in space group C2/m."]}, "run_times": {"this_property": ["r²SCAN+rVV10 single point, 14 runs (10 atoms): from 10 s (96 k-points, cell with vacuum) to 49 s (960 k-points) on 16 vCPUs (AMD EPYC), summing to 7.2 min.", "r²SCAN+rVV10 relaxation in a fixed cell, 4 runs (10 atoms, 96 k-points, cell with vacuum): from 25 s (6 steps) to 26 s (5 steps) on 16 vCPUs (AMD EPYC), summing to 1.7 min.", "r²SCAN+rVV10 single point with band energies, 2 runs (10 atoms, 96 k-points, cell with vacuum): 24 s (bands at 132 k-points) and 25 s (bands at 56 k-points) on 16 vCPUs (AMD EPYC).", "Together these used 2.6 vCPU-hours."]}}